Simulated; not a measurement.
{"formula": "Rb2KPuO5", "space_group": "Immm", "property": "orbital make-up of the electronic states", "method": {"name": "r²SCAN+U (U = 1 eV on Pu), with Löwdin's projections of the states", "program": "dft", "known_error": "We haven't tested it with a U on an f shell, and without a U another choice of orbitals often changes a share by 10 to 60% of itself, and typically moves a centre by 0.1 eV, or by 0.3 for an early metal's d and 0.7 for a metal's p."}, "notes": ["The DFT code projects the states on free atoms' orbitals, made orthogonal by Löwdin's method, and our own script averages over energy, so counts and shares are approximate.", "A shell's centre is the mean energy of the middle 80% of its filled states, over all its element's atoms, and its marks are the means around their 10% and 90% points. Its count includes its share of the bonds, so a formally empty shell has one too.", "What a shell has below the lowest energy that is counted, as in the 2s bands of N, O and F, is left out, so its count can be short.", "Energies are from the valence-band top, and states are counted down to −12 eV, or −17 for Rb 4p and K 3p. A shell may have gaps between its marks, so its centre is a mean and needn't be a level. Weight in a distant band can pull a mark far out, and the centre too.", "The U lowers the filled states of the shell that it acts on and raises the empty ones, so these figures depend on its size.", "In reality the 5f states of Pu are much changed by spin–orbit coupling and by correlation, which are left out, so their figures are only a rough guide.", "The shares of the highest filled and the lowest empty state are means over any states that are degenerate with them. Those within 0.3 eV can differ, since a flatter band nearby can outweigh that state.", "The rest of the states lies in shells that aren't named, such as most elements' outer s, or in no orbital, as between the atoms. Most metals' empty p shells aren't projected on, so their neighbours' counts and shares take in part of that weight.", "The d shell of Pu is wide enough to take in part of the neighbours' states, so its weight in the filled states can be too high.", "These states are calculated without spin–orbit coupling, which would split Rb 4p.", "The remaining notes are on the crystal's structure and ground state.", "With spin–orbit coupling a gap in r²SCAN+U is usually too narrow, so it needn't be nearer the real one than the gap without.", "r²SCAN+U can choose the wrong magnetic order, or give one to a crystal that really has none."], "caution": "The crystal's structure or ground state is in some doubt; see the notes after the results.", "structure": {"cell": {"a": 4.308, "b": 6.183, "c": 12.96}, "sites": [["Rb", "4i", 0, 0, 0.2767], ["K", "2b", 0, 0.5, 0.5], ["Pu", "2d", 0.5, 0, 0.5], ["O", "2c", 0.5, 0.5, 0], ["O", "8l", 0, 0.2805, 0.1061]], "relaxed_in": "r²SCAN+U (U = 1 eV on Pu)", "starting_structure": "a calculated one from the Alexandria database"}, "values": {"filled_shells": {"Rb 4p": {"electrons_per_atom": 5.9, "centre_eV": -9.76, "lower_mark_eV": -10.1, "upper_mark_eV": -9.6}, "K 3p": {"electrons_per_atom": 6.0, "centre_eV": -12.47, "lower_mark_eV": -12.6, "upper_mark_eV": -12.4}, "Pu 6d": {"electrons_per_atom": 1.7, "centre_eV": -3.09, "lower_mark_eV": -4.4, "upper_mark_eV": -2.3}, "Pu 5f": {"electrons_per_atom": 4.8, "centre_eV": -1.8, "lower_mark_eV": -2.8, "upper_mark_eV": -0.8}, "O 2p": {"electrons_per_atom": 4.7, "centre_eV": -1.92, "lower_mark_eV": -3.3, "upper_mark_eV": -0.3}}, "shares_within_0.3_eV_of_the_valence_band_top_percent": {"O 2p": 82, "Pu 5f": 9, "the rest": 9}, "shares_within_0.3_eV_of_the_conduction_band_bottom_percent": {"Pu 5f": 77, "O 2p": 19, "the rest": 5}, "shares_of_the_highest_filled_state_percent": {"O 2p": 79, "Pu 5f": 11, "the rest": 10}, "shares_of_the_lowest_empty_state_percent": {"Pu 5f": 80, "O 2p": 16, "the rest": 4}}, "ground_state": {"method": "r²SCAN+U", "program": "dft", "energy_above_hull_meV_per_atom": 6, "magnetic_order": "antiferromagnetic"}, "notes_on_the_results": {"notes": ["The highest energy at which Rb 4p holds most of the states is −9.51 eV, and the next band begins 5.70 eV above that. The highest energy at which K 3p holds most of the states is −12.36 eV, and the next band begins 2.15 eV above that.", "The remaining notes are on the crystal's structure and ground state.", "The ground state's moments on plutonium are the spins alone, without the orbital moments that spin–orbit coupling brings. The real moments on plutonium, and their order, may be quite different, or they may vanish.", "The electrons with a U may settle in several states, and this is the lowest that a search found in this cell."]}, "run_times": {"this_property": ["r²SCAN+U single point with density of states (18 atoms, 4×4×4 k-mesh, 648-point k-mesh for the density of states, spin-polarised): 38 s on 16 vCPUs (AMD EPYC)."]}}